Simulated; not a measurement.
{"formula": "TmHg", "space_group": "Pm-3m", "property": "Bader charges", "method": {"name": "r²SCAN, with Bader's analysis of the density", "program": "our DFT code", "known_error": "In our tests on ten compounds of lanthanides with 4f in the core, our DFT code's charge on the lanthanide was 0.03 to 0.08 e higher than VASP's, and no other element's differed by more."}, "notes": ["A Bader charge is not an oxidation state: in a salt it's usually smaller, and in an alloy it also counts how the atoms share the space.", "Our own script averages the atoms' charges, and gives any maximum of the density on a bond between two like atoms of a non-metal or metalloid to those atoms.", "Electrons between the atoms, as in an electride, count as an atom's unless the density has a maximum there.", "The values leave out spin–orbit coupling.", "The remaining notes are on the crystal's structure and ground state.", "Tm is calculated as trivalent, with its 4f electrons held in the core, so their moment and levels are left out. Its PAW file is pslibrary's, regenerated with an added f projector that was set by agreement with VASP.", "The ground state's values with spin–orbit coupling are our DFT code's without it, plus the changes that VASP finds in r²SCAN, since our DFT code can't add it with our PAW files that hold 4f electrons in the core."], "structure": {"cell": {"a": 3.639}, "sites": [["Tm", "1a", 0, 0, 0], ["Hg", "1b", 0.5, 0.5, 0.5]], "relaxed_in": "r²SCAN", "starting_structure": "a measured one from the Crystallography Open Database"}, "values": {"mean_charges_e": {"Tm": 1.58, "Hg": -1.58}, "mean_basin_volumes_Å3": {"Tm": 16.9, "Hg": 31.2}}, "ground_state": {"method": "r²SCAN", "program": "our DFT code", "energy_above_hull_meV_per_atom": 0, "magnetic_order_without_4f_moments": "none"}, "run_times": {"this_property": ["Our DFT code, r²SCAN single point with Bader charges (2 atoms, 4,394 k-points): 5 s on 4 vCPUs (AMD EPYC)."]}}